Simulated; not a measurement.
{"formula": "Tl4Sc3NpSe8", "space_group": "R-3m", "property": "electric field gradients and quadrupole couplings", "method": {"name": "r²SCAN+rVV10", "program": "dft", "known_error": "In our tests on 74 crystals, none a known magnet or with a U, 83 quadrupole couplings lay typically 10% from the measured ones, but small ones can be far off, and in four salts with nearly degenerate d orbitals Fe's Mössbauer splittings were mostly 1.6 to 3 times too large."}, "notes": ["The gradients are for atoms at rest. Vzz is the tensor's principal value of largest size. A coupling is the size of eQVzz/h, for the isotope's tabulated quadrupole moment Q (Stone, IAEA, INDC(NDS)-0833, 2021). A site's number counts its element's sites in the structure's order.", "Spin–orbit coupling is left out, which can move the gradients at and beside Tl and Np. In our tests it moved some heavy elements' by next to nothing, and Bi's in Bi₂Se₃ by over half.", "We haven't compared a gradient at Tl1 and Tl2 with measurement, so the known error doesn't cover it.", "The gradients are those of the magnetic state, whose order, uneven filling of the orbitals or slight distortion can give a site a gradient or an asymmetry that the structure's symmetry forbids. Where it makes a site's atoms differ, the largest is given. An NQR line leaves out the hyperfine field of that order, which would split it.", "The remaining notes are on the crystal's structure and ground state.", "A partly filled 5f shell has several states in r²SCAN, and a calculation can end in one that is up to 0.1 eV per atom above the lowest, with another gap and another ranking of the magnetic orders.", "The ground state's moments on neptunium are the spins alone, without the orbital moments that spin–orbit coupling brings. The real moments on neptunium, and their order, may be quite different, or they may vanish.", "r²SCAN puts the filled 5f levels of neptunium too high and the empty ones too low, so the real gap may be much wider than r²SCAN's. The ground state leaves out spin–orbit coupling, which may narrow or close its gap.", "r²SCAN+rVV10 can choose the wrong magnetic order, or give one to a crystal that really has none."], "caution": "Some of these results are doubtful; see the notes after them.", "values": {"sites": {"Tl1": {"Vzz_1e21_V_per_m2": -8.93, "asymmetry": 0.0}, "Tl2": {"Vzz_1e21_V_per_m2": -6.47, "asymmetry": 0.04}, "Sc": {"Vzz_1e21_V_per_m2": -0.59, "asymmetry": 0.81, "Vzz_axis": "at 46° to its shortest bond (to Se)", "isotope": "45Sc", "quadrupole_coupling_size_MHz": 3.12, "highest_NQR_line_MHz": 0.622}, "Np": {"Vzz_1e21_V_per_m2": null}, "Se1": {"Vzz_1e21_V_per_m2": 1.55, "asymmetry": 0.0}, "Se2": {"Vzz_1e21_V_per_m2": -5.26, "asymmetry": 0.59}}}, "structure": {"cell": {"a": 8.037, "c": 22.955}, "sites": [["Tl", "3a", 0, 0, 0], ["Tl", "9e", 0.5, 0, 0], ["Sc", "9d", 0.5, 0, 0.5], ["Np", "3b", 0, 0, 0.5], ["Se", "6c", 0, 0, 0.2315], ["Se", "18h", 0.1585, 0.8415, 0.0998]], "relaxed_in": "r²SCAN+rVV10", "starting_structure": "a calculated one from the Alexandria database"}, "ground_state": {"method": "r²SCAN+rVV10", "program": "dft", "energy_above_hull_meV_per_atom": 15, "magnetic_order": "antiferromagnetic", "kind_of_order_is_decided_in_this_method": false}, "notes_on_the_results": {"notes": ["In 10²¹ V/m², Vzz comes out as +12.9 (asymmetry 0.00) at Np. That isn't given as a value, since the f shell may be partly filled, and this calculation can't be relied on for which of its orbitals are filled.", "Where the asymmetry is near 1, Vzz's sign and axis say little.", "The remaining notes are on the crystal's structure and ground state.", "The magnetic order is undecided, since the states that were compared may fill their orbitals differently."]}, "run_times": {"this_property": ["r²SCAN+rVV10 single point with electric field gradients, 3 runs (32 atoms, 50 k-points, spin-polarised): 2.2 to 3.1 min each on 16 vCPUs (Intel Xeon), summing to 7.7 min."]}}